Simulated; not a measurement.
{"film": "amorphous InGaZnO₄", "defect": "one added H", "series": "Added H atoms in amorphous InGaZnO₄, from site to site", "method": "Plane-wave PAW DFT in our DFT code, at the one k-point (¼, ¼, ¼) and at the film's own fixed lattice. r²SCAN found the structures, with the middle of a smooth cutoff at 330 eV in the searches and then at 540 eV. HSE06, DD-PBE0 and HISS are single points at those structures, at 510 eV. DD-PBE0 has 1/ε∞ = 0.276 of exact exchange, by the film's calculated ε∞, and HISS is a double range-separated hybrid. An even number of electrons was relaxed without spin, and then tested for a lower magnetic state in r²SCAN, but in the hybrids only at saddles with a narrow gap. \"HSE06, relaxed\" is no single point, but has each structure converged again in HSE06. At each charge DFT relaxed starting structures about the site, and for a full shell that stayed there a learned potential proposed more. The lowest form at the site was taken, which needn't be the lowest in the cell. Where hops were searched, it then settled, step by step, into any lower minimum that it reaches with its electrons kept, either over less than 0.2 eV or, if that minimum is no hop away, by a way no higher than its lowest hop. Values are for the settled form unless they say otherwise. H was searched throughout one sphere, of radius 3.5 Å about an O, so its forms lie at different places. At +1 it's a hydroxyl. At −1 it was searched as H⁻ on metal, and separately as a hydroxyl beside two electrons that metals trap within 4.2 Å of the H, and a level takes the lower of those in each method unless it says otherwise. That second search mostly began by drawing two metals together as the O between them made way. It had no learned potential, hops or settling, so how fast its form arises is unknown, and charge 0 wasn't started from it. A hop moves an O or H by over 1.5 Å to another site, or changes what an H is bonded to. It keeps any trapped electrons at every minimum and saddle on its way, and in r²SCAN has a barrier back of at least 0.15 eV. Its barrier is r²SCAN's highest saddle over the start, with no zero-point energy or correction for images. Where it has several, those within 0.1 eV of that one were tested too, and some lower ones, as where its prefactor is large. Its rate adds the waiting time over any of them that lengthens the wait by a quarter or more in some method. An untested one may still be the slowest. A rate is along that one way, and counts no time in any minimum but the start. A hop's end may fall further. A single hop may be undone, so these aren't the activation energies of diffusion. Climbing-image nudged elastic bands (NEBs) ran towards the likeliest neighbouring minima. A saddle was sought at each hump, and any that converged was relaxed down both sides, until saddles, or NEBs with no hump, joined the two ends, or a few rounds had run. The lowest hops found are given, with each sort of end in turn. Rates are from harmonic transition-state theory with quantum modes and no thermal expansion, times Skodje and Truhlar's tunnelling factor for a parabolic barrier. A prefactor is one saddle's rate divided by exp(−barrier/kT), so it includes the zero-point energy, which the barrier leaves out. Every method's rate has r²SCAN's prefactor, in which any other mode within 15 cm⁻¹ of zero counts as 15. The modes are the whole cell's, at the lower cutoff. Structures and charges are r²SCAN's. In, Ga and Zn count as bonded to O within 2.65, 2.35 and 2.5 Å, and to H within 2.45, 2.2 and 2.25. A bond to O is broken or made if it passes that by 0.15 Å on both sides. Coordinates are in Å from the O, the vacant site, the H or the middle of two H.", "film's_making": "The film is modelled by 8 cubic, periodic and stoichiometric cells of 168 atoms, with no surface and no hydrogen of their own. A learned potential cooled each from a melt, at 10 K/ps from 1,900 to 700 K, at no pressure. r²SCAN relaxed the cells to zero pressure, though a cube keeps a shear stress of about 1 GPa, and aged them: it put a vacancy (neutral, and +2) or a proton at each O, or a hydride beside each metal atom, relaxed, undid that and relaxed again, and kept any form that was over 0.04 eV lower with no O–O or metal–metal bond. A wider search can still find lower ones. A sputtered or ALD film isn't made so, and its structure may differ.", "known_errors": "At 34 sites r²SCAN's search was repeated with twice the effort and another seed. Of their 50 lowest barriers, 37 stayed within 0.05 eV. The rest moved by a median of 24%, and three several-fold, mostly as the defect began in another form. At the full cutoff and with opposite finite differences, 12 hops' r²SCAN prefactors moved by 0.08 of a decade (root mean square; 20%), but the harmonic approximation itself wasn't tested. Converged again in cells eight times as large, in r²SCAN at the lower cutoff, 61 barriers moved by 0.10 eV (root mean square; 12% of their mean), and most where the defect rearranges the film widely. Nine more had saddles whose filled level lay over r²SCAN's conduction edge or within 0.3 eV of it, and at least four of those ionised. Even with their electrons kept at the defect, the nine fell by 25% on average (17% in HSE06 at those structures), and two by over 75%. At the same structures, 31 r²SCAN barriers differed in VASP by 0.05 eV (root mean square; 6%). Against the RPA at the same structures, 36 barriers of defects with H were on average 12% lower in r²SCAN, and 7 to 8% in HSE06 and DD-PBE0, while HISS's scattered by 12%. For 24 of bare vacancies, the root mean square difference was 5% in HSE06 and DD-PBE0, 10% in r²SCAN and 14% in HISS. ", "lab_check": "We found no measurement of single hops in a film, or of H⁻'s, so only H⁺'s long-range diffusion was tested. For H⁺ in crystalline In₂O₃, HSE06's diffusivity at 450 °C was 6 times the measured one, within our bar of 30 times, but its activation energy was 44% (0.21 eV) too high, which misses our bar of 25%. In amorphous InGaZnO₄, HSE06's diffusivity (a geometric mean of eight cells) was off from four measured ones by a factor of 12 (from the logarithms' root mean square), within the bar of 30, being about 12 times too low at 100 °C and 19 times too high at 400. Its activation energy was 54% (0.44 eV) over the slope through those four, which misses the bar of 25%, and the other methods' were 46 to 68% over. The search was widened after the first comparison, in which HSE06 had a factor of 14 and 61%. The four are from one study, by way of a later paper's figure, of films rich in H whose ratio we took to be 1:1:1, and don't lie on one line: deuterium's slope up to 200 °C is 0.89 eV, and H's from 300 °C is 1.29. In crystalline ZnO, where we set no bar as measured slopes disagree, HSE06's diffusivity at 300 °C was about 85 times two measured ones, which traps may lower. Models of films' anneals and transistors' drift that were built on like calculations have missed their tests against measurements.", "cell": {"atoms": "In24 Ga24 Zn24 O96", "side_Å": 12.92, "film's_density_g/cm³": 5.84}, "site": "cell 8, site 101, an O that was chosen at random, apart from its cell's others, but its defect then led to a lower form of the cell, in which it needn't be a typical one", "charges": [{"charge": "+1", "start": {"hydrogen_is": "a hydroxyl", "hydrogen": [{"nearest_O_Å": 0.965, "next_O_Å": 2.56, "between_those_O_Å": 2.81, "nearest_O's_metals": "In at 2.21 Å (6 O), In at 2.22 Å (6 O), Ga at 2.23 Å (5 O)", "Bader_charge_e": 0.58}]}, "search": "15 relaxations at neighbouring places, 27 NEBs and 33 saddles", "hops": [{"hop": "the proton moves to another O", "saddles_on_the_way": 4, "H_moves_Å": [1.31], "film's_change": {"furthest_move": "In by 1.60 Å", "move_over_0.5_Å": "2 In, 6 O, 3 Ga and 2 Zn", "bonds_broken": "6 In–O, 3 Ga–O and 2 Zn–O", "bonds_made": "5 In–O, 1 Ga–O and 3 Zn–O"}, "saddle": {"its_unstable_mode_moves_most": "In", "hydrogen": [{"nearest_O_Å": 1.04, "next_O_Å": 1.48, "between_those_O_Å": 2.44, "nearest_O's_metals": "Ga at 1.94 Å (4 O), In at 2.17 Å (6 O), In at 2.46 Å (6 O)", "Bader_charge_e": 0.63}], "atoms_within_3.5_Å_of_the_moving_H_xyz": "H 0.00 0.00 0.00; O -0.82 0.51 -0.38; O 0.84 -1.22 0.05; In -0.60 -0.81 -2.09; Ga -2.06 0.53 1.11; Ga 2.50 -0.84 -0.62; O 1.51 -0.37 -2.33; O -1.09 0.99 2.57; In 1.36 -1.85 2.01; In -1.27 2.89 -0.79; O 1.93 0.04 2.81; O -0.02 3.31 0.80; O -2.81 2.04 0.40", "imaginary_wavenumber_cm⁻¹": 66}, "end": {"hydrogen_is": "a hydroxyl", "hydrogen": [{"nearest_O_Å": 1.006, "next_O_Å": 1.56, "between_those_O_Å": 2.53, "nearest_O's_metals": "Ga at 1.86 Å (5 O), In at 2.13 Å (6 O)", "Bader_charge_e": 0.64}]}, "end_over_the_start_eV": {"r²SCAN": 0.42, "HSE06": 0.46, "DD-PBE0": 0.47, "HISS": 0.48, "HSE06, relaxed": 0.46}, "barrier_eV": {"r²SCAN": 0.71, "HSE06": 0.78, "DD-PBE0": 0.81, "HISS": 0.87, "HSE06, relaxed": 0.79}, "barrier's_range_across_methods": {"eV": 0.16, "percent_of_their_mean": 20}, "zero-point_change_eV": -0.07, "rates": {"100 °C": {"prefactor_THz": 19.0, "log10_of_the_rate_per_second": {"r²SCAN": 3.7, "HSE06": 2.7, "DD-PBE0": 2.4, "HISS": 1.5, "HSE06, relaxed": 2.6}, "range_in_decades": 2.1, "H's_rate_over_D's": 1.5}, "250 °C": {"prefactor_THz": 11.0, "log10_of_the_rate_per_second": {"r²SCAN": 6.2, "HSE06": 5.5, "DD-PBE0": 5.3, "HISS": 4.7, "HSE06, relaxed": 5.4}, "range_in_decades": 1.5, "H's_rate_over_D's": 1.4}, "400 °C": {"prefactor_THz": 8.4, "log10_of_the_rate_per_second": {"r²SCAN": 7.6, "HSE06": 7.1, "DD-PBE0": 6.9, "HISS": 6.4, "HSE06, relaxed": 7.0}, "range_in_decades": 1.2, "H's_rate_over_D's": 1.3}}}, {"hop": "the proton moves to another O", "saddles_on_the_way": 3, "H_moves_Å": [1.78], "film's_change": {"furthest_move": "In by 1.55 Å", "move_over_0.5_Å": "1 In and 3 O", "bonds_broken": "4 In–O, 2 Ga–O and 1 Zn–O", "bonds_made": "4 In–O, 1 Ga–O and 1 Zn–O"}, "saddle": {"its_unstable_mode_moves_most": "H", "hydrogen": [{"nearest_O_Å": 1.245, "next_O_Å": 1.26, "between_those_O_Å": 2.39, "nearest_O's_metals": "Ga at 1.91 Å (5 O), Zn at 2.07 Å (5 O), Zn at 2.14 Å (4 O)", "Bader_charge_e": 0.6}], "atoms_within_3.5_Å_of_the_moving_H_xyz": "H 0.00 0.00 0.00; O -0.45 0.27 1.13; O -0.32 -0.26 -1.19; Ga -1.99 -0.21 0.11; O 0.39 2.55 -0.48; Zn -0.03 2.36 1.40; In -0.72 1.80 -2.06; Zn -0.20 -1.11 2.65; O -2.54 1.10 -1.14; O 2.39 -0.94 1.57; In -0.31 -2.03 -2.39; O 1.41 -2.57 -1.32; O -0.05 -2.89 1.65; O -2.78 -1.86 -0.26", "imaginary_wavenumber_cm⁻¹": 1311}, "end": {"hydrogen_is": "a hydroxyl", "hydrogen": [{"nearest_O_Å": 0.974, "next_O_Å": 2.31, "between_those_O_Å": 3.02, "nearest_O's_metals": "Ga at 1.96 Å (5 O), Zn at 2.11 Å (5 O), Zn at 2.38 Å (4 O)", "Bader_charge_e": 0.6}]}, "end_over_the_start_eV": {"r²SCAN": 0.33, "HSE06": 0.38, "DD-PBE0": 0.39, "HISS": 0.44, "HSE06, relaxed": 0.37}, "barrier_eV": {"r²SCAN": 1.0, "HSE06": 1.11, "DD-PBE0": 1.15, "HISS": 1.33, "HSE06, relaxed": 1.11}, "barrier's_range_across_methods": {"eV": 0.34, "percent_of_their_mean": 29}, "zero-point_change_eV": -0.19, "rates": {"100 °C": {"prefactor_THz": 77000.0, "log10_of_the_rate_per_second": {"r²SCAN": 3.4, "HSE06": 1.9, "DD-PBE0": 1.3, "HISS": -1.1, "HSE06, relaxed": 1.9}, "range_in_decades": 4.5, "H's_rate_over_D's": 7.9}, "250 °C": {"prefactor_THz": 9700.0, "log10_of_the_rate_per_second": {"r²SCAN": 6.4, "HSE06": 5.3, "DD-PBE0": 4.9, "HISS": 3.2, "HSE06, relaxed": 5.3}, "range_in_decades": 3.2, "H's_rate_over_D's": 3.7}, "400 °C": {"prefactor_THz": 3900.0, "log10_of_the_rate_per_second": {"r²SCAN": 8.1, "HSE06": 7.3, "DD-PBE0": 7.0, "HISS": 5.6, "HSE06, relaxed": 7.3}, "range_in_decades": 2.5, "H's_rate_over_D's": 2.7}}, "notes": ["Its prefactor is unusually large, as the modes are much softer at the saddle. The harmonic rate may be too high, or another of its saddles may limit it."]}, {"hop": "the proton moves to another O", "saddles_on_the_way": 6, "at_the_highest": "H turns on its O", "H_moves_Å": [4.0], "film's_change": {"furthest_move": "In by 1.59 Å", "move_over_0.5_Å": "2 In, 7 O, 2 Ga and 1 Zn", "bonds_broken": "3 In–O, 3 Ga–O and 2 Zn–O", "bonds_made": "4 In–O, 1 Ga–O and 2 Zn–O"}, "saddle": {"its_unstable_mode_moves_most": "H", "hydrogen": [{"nearest_O_Å": 0.965, "next_O_Å": 2.42, "between_those_O_Å": 2.87, "nearest_O's_metals": "Ga at 1.92 Å (4 O), In at 2.13 Å (6 O)", "Bader_charge_e": 0.53}], "atoms_within_3.5_Å_of_the_moving_H_xyz": "H 0.00 0.00 0.00; O 0.25 -0.56 0.74; In -0.46 2.29 0.07; In 0.26 -2.29 -0.50; Ga -1.08 -0.27 2.09; O -1.46 -1.28 -1.45; O -1.86 1.13 1.17; O 1.31 1.70 -1.46; O -1.52 1.77 -1.65; O 2.32 -1.37 -1.39; O 0.79 2.49 1.69; Ga 2.16 0.24 -2.26; In -2.96 0.21 -1.44; O 1.88 -2.82 0.72", "imaginary_wavenumber_cm⁻¹": 316}, "end": {"hydrogen_is": "a hydroxyl", "hydrogen": [{"nearest_O_Å": 1.003, "next_O_Å": 1.7, "between_those_O_Å": 2.69, "nearest_O's_metals": "Ga at 1.89 Å (4 O), In at 2.20 Å (5 O), In at 2.51 Å (6 O)", "Bader_charge_e": 0.62}]}, "end_over_the_start_eV": {"r²SCAN": 0.9, "HSE06": 0.96, "DD-PBE0": 0.98, "HISS": 1.0, "HSE06, relaxed": 0.96}, "barrier_eV": {"r²SCAN": 1.24, "HSE06": 1.36, "DD-PBE0": 1.4, "HISS": 1.55, "HSE06, relaxed": 1.36}, "barrier's_range_across_methods": {"eV": 0.31, "percent_of_their_mean": 22}, "zero-point_change_eV": -0.1, "other_saddles_that_slow_it": [{"over_r²SCAN's_highest_eV": {"r²SCAN": -0.04, "HSE06": -0.13, "DD-PBE0": -0.15, "HISS": -0.3}, "imaginary_wavenumber_cm⁻¹": 180, "zero-point_change_eV": -0.04, "prefactor_THz": {"100 °C": 38.0, "250 °C": 32.0, "400 °C": 29.0}}, {"over_r²SCAN's_highest_eV": {"r²SCAN": -0.05, "HSE06": -0.12, "DD-PBE0": -0.13, "HISS": -0.22}, "imaginary_wavenumber_cm⁻¹": 416, "zero-point_change_eV": -0.14, "prefactor_THz": {"100 °C": 1200.0, "250 °C": 440.0, "400 °C": 250.0}}], "rates": {"100 °C": {"prefactor_THz": 690.0, "log10_of_the_rate_per_second": {"r²SCAN": -2.6, "HSE06": -3.6, "DD-PBE0": -4.1, "HISS": -6.0, "HSE06, relaxed": -3.7}, "range_in_decades": 3.4, "H's_rate_over_D's": 1.3}, "250 °C": {"prefactor_THz": 490.0, "log10_of_the_rate_per_second": {"r²SCAN": 1.9, "HSE06": 1.3, "DD-PBE0": 1.0, "HISS": -0.2, "HSE06, relaxed": 1.3}, "range_in_decades": 2.1, "H's_rate_over_D's": 1.3}, "400 °C": {"prefactor_THz": 420.0, "log10_of_the_rate_per_second": {"r²SCAN": 4.4, "HSE06": 4.0, "DD-PBE0": 3.8, "HISS": 3.0, "HSE06, relaxed": 4.0}, "range_in_decades": 1.4, "H's_rate_over_D's": 1.3}}, "notes": ["Its rates, and H's over D's (in r²SCAN), count the other saddles given too, while the barrier and the prefactor beside them are those of r²SCAN's highest alone. A height over it is from single points at both saddles, as the search left them, with spin tested only at a narrow gap. Relaxed HSE06 takes HSE06's."]}]}, {"charge": "−1", "start": {"hydrogen_is": "H on metal", "hydrogen": [{"nearest_O_Å": 2.487, "its_metals": "Ga at 1.57 Å (3 O), In at 2.06 Å (5 O)", "Bader_charge_e": -0.45}]}, "search": "22 relaxations at neighbouring places, 19 NEBs and 24 saddles", "hops": [{"hop": "H moves among the metals", "saddles_on_the_way": 2, "H_moves_Å": [2.92], "film's_change": {"furthest_move": "O by 1.38 Å", "move_over_0.5_Å": "4 O, 1 Zn and 1 Ga", "bonds_broken": "2 In–O and 1 Zn–O", "bonds_made": "2 In–O and 2 Ga–O"}, "saddle": {"its_unstable_mode_moves_most": "H", "hydrogen": [{"nearest_O_Å": 2.439, "its_metals": "In at 1.94 Å (5 O), Ga at 2.00 Å (4 O)", "Bader_charge_e": -0.44}], "atoms_within_3.5_Å_of_the_moving_H_xyz": "H 0.00 0.00 0.00; In 1.40 -1.00 0.90; Ga -1.48 1.32 -0.33; O -0.42 1.52 -1.86; O -0.49 -1.29 2.03; O 1.06 -1.38 -2.00; O -1.04 2.10 1.29; O 2.15 0.84 1.66; Zn -0.81 0.72 2.65; In -2.25 -1.70 0.87; O -2.98 0.05 -0.18; O -1.53 -2.40 -1.05; In -0.35 -0.11 -3.12; O 0.88 -3.02 0.44; Ga 2.62 -0.19 -1.91; Ga 0.23 -2.99 -1.34", "imaginary_wavenumber_cm⁻¹": 123}, "end": {"hydrogen_is": "H on metal", "hydrogen": [{"nearest_O_Å": 2.403, "its_metals": "Ga at 1.64 Å (4 O), In at 2.03 Å (5 O)", "Bader_charge_e": -0.43}]}, "end_over_the_start_eV": {"r²SCAN": -0.36, "HSE06": -0.38, "DD-PBE0": -0.38, "HISS": -0.34, "HSE06, relaxed": -0.37}, "barrier_eV": {"r²SCAN": 0.64, "HSE06": 0.63, "DD-PBE0": 0.64, "HISS": 0.71, "HSE06, relaxed": 0.62}, "barrier's_range_across_methods": {"eV": 0.09, "percent_of_their_mean": 14}, "zero-point_change_eV": -0.09, "rates": {"100 °C": {"prefactor_THz": 220.0, "log10_of_the_rate_per_second": {"r²SCAN": 5.7, "HSE06": 5.9, "DD-PBE0": 5.7, "HISS": 4.7, "HSE06, relaxed": 6.0}, "range_in_decades": 1.2, "H's_rate_over_D's": 1.6}, "250 °C": {"prefactor_THz": 130.0, "log10_of_the_rate_per_second": {"r²SCAN": 7.9, "HSE06": 8.1, "DD-PBE0": 8.0, "HISS": 7.3, "HSE06, relaxed": 8.1}, "range_in_decades": 0.9, "H's_rate_over_D's": 1.4}, "400 °C": {"prefactor_THz": 100.0, "log10_of_the_rate_per_second": {"r²SCAN": 9.2, "HSE06": 9.3, "DD-PBE0": 9.2, "HISS": 8.7, "HSE06, relaxed": 9.4}, "range_in_decades": 0.7, "H's_rate_over_D's": 1.3}}}, {"hop": "from H on metal to a hydroxyl", "saddles_on_the_way": 1, "H_moves_Å": [3.81], "film's_change": {"furthest_move": "O by 0.97 Å", "move_over_0.5_Å": "2 O", "bonds_broken": "1 In–O", "bonds_made": "1 In–O"}, "saddle": {"its_unstable_mode_moves_most": "H", "hydrogen": [{"nearest_O_Å": 1.347, "next_O_Å": 2.69, "between_those_O_Å": 3.6, "nearest_O's_metals": "Ga at 1.83 Å (4 O), In at 2.17 Å (5 O)", "its_metals": "Ga at 1.72 Å (3 O), In at 2.28 Å (5 O)", "Bader_charge_e": 0.01}], "atoms_within_3.5_Å_of_the_moving_H_xyz": "H 0.00 0.00 0.00; O -1.14 -0.63 0.32; Ga 1.29 1.12 -0.21; In 0.39 -2.02 0.97; Ga -2.09 -0.76 -1.24; O 0.07 2.43 -1.15; In -1.66 2.47 0.01; O 1.90 1.86 1.37; O 0.27 -0.65 2.94; O -2.23 1.06 -1.80; O 1.15 -2.72 -0.98; O -1.59 1.85 1.96; Ga -1.32 0.32 2.94; O 2.42 1.34 -1.70; O 2.35 -1.49 1.76; Zn 2.07 0.37 2.65; O -1.51 -2.23 -2.11", "imaginary_wavenumber_cm⁻¹": 1104}, "end": {"hydrogen_is": "a hydroxyl", "hydrogen": [{"nearest_O_Å": 0.974, "next_O_Å": 2.0, "between_those_O_Å": 2.85, "nearest_O's_metals": "Ga at 1.84 Å (4 O), In at 2.56 Å (5 O)", "Bader_charge_e": 0.58}], "trapped_electrons": {"of_the_highest_filled_level": "Ga with 3 O has 19% (and gains 0.58 e), In with 5 O has 19% (and gains 0.58 e)", "closest_of_those_metals": "Ga–In at 2.72 Å, against 3.37 in the perfect film"}}, "end_over_the_start_eV": {"r²SCAN": -0.15, "HSE06": -0.27, "DD-PBE0": -0.26, "HISS": -0.17, "HSE06, relaxed": -0.28}, "barrier_eV": {"r²SCAN": 0.86, "HSE06": 0.91, "DD-PBE0": 0.94, "HISS": 1.08, "HSE06, relaxed": 0.9}, "barrier's_range_across_methods": {"eV": 0.22, "percent_of_their_mean": 23}, "zero-point_change_eV": -0.09, "rates": {"100 °C": {"prefactor_THz": 370.0, "log10_of_the_rate_per_second": {"HSE06": 2.3, "DD-PBE0": 1.9, "HISS": 0.0, "HSE06, relaxed": 2.4}, "range_in_decades": 2.4, "H's_rate_over_D's": 3.6}, "250 °C": {"prefactor_THz": 130.0, "log10_of_the_rate_per_second": {"HSE06": 5.4, "DD-PBE0": 5.1, "HISS": 3.7, "HSE06, relaxed": 5.4}, "range_in_decades": 1.7, "H's_rate_over_D's": 2.3}, "400 °C": {"prefactor_THz": 86.0, "log10_of_the_rate_per_second": {"HSE06": 7.2, "DD-PBE0": 6.9, "HISS": 5.8, "HSE06, relaxed": 7.2}, "range_in_decades": 1.3, "H's_rate_over_D's": 1.9}}, "notes": ["At the saddle, in r²SCAN, the highest filled level lies over the conduction edge or within 0.3 eV of it, so in a larger cell the band may take its electrons."]}]}], "note_on_the_runs": "A run of rough relaxations has up to four, with the time of all and the steps of the longest.", "run_times": ["rough r²SCAN relaxations of a search, in our DFT code, 51 runs (169 atoms): 60 to 892 s each on 8 vCPUs (AMD EPYC).", "rough r²SCAN bands, with their saddles and descents, in our DFT code, 235 runs (169 atoms): 124 to 3,533 s each on 8 vCPUs (AMD EPYC, Intel Xeon).", "rough r²SCAN relaxations of a search, in our DFT code, 5 runs (169 atoms): 261 to 1,133 s each on 4 vCPUs (AMD EPYC, Intel Xeon).", "r²SCAN saddle search and single point, in our DFT code, 5 runs (169 atoms): 316 to 1,082 s each on 8 vCPUs (AMD EPYC, Intel Xeon).", "single points in HSE06, DD-PBE0, HISS, with the search for lower states, in our DFT code, 6 runs (169 atoms): 44 to 56 s each on one H100.", "HSE06 saddle search and single point, in our DFT code, 3 runs (169 atoms): 33 to 35 s each on one H100.", "r²SCAN relaxation and single point, in our DFT code, 5 runs (169 atoms): 222 to 1,039 s each on 8 vCPUs (AMD EPYC, Intel Xeon).", "HSE06 relaxation and single point, in our DFT code, 3 runs (169 atoms): 23 to 36 s each on one H100.", "the whole cell's rough r²SCAN force constants, by finite differences, in our DFT code, 6 runs (169 atoms): 186 to 203 s each on one H100.", "single points in HSE06, DD-PBE0, HISS, with the search for lower states, in our DFT code, 4 runs (169 atoms): 49 to 155 s each on one H200.", "HSE06 saddle search and single point, in our DFT code, 2 runs (169 atoms): 28 to 35 s each on one H200.", "HSE06 relaxation and single point, in our DFT code, 2 runs (169 atoms): 30 to 32 s each on one H200.", "the whole cell's rough r²SCAN force constants, by finite differences, in our DFT code, 3 runs (169 atoms): 196 to 218 s each on one H200.", "single points in r²SCAN, HSE06, DD-PBE0, HISS, with the search for lower states, in our DFT code, 3 runs (169 atoms): 53 to 63 s each on one H100."]}